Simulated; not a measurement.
{"formula": "Au3In", "space_group": "P6_3/mmc", "property": "optical response and colour of a metal", "method": {"name": "r²SCAN", "program": "dft", "known_error": "In our tests on 21 metals, its reflectance near 633 nm missed the measured one by 4 percentage points in the median, but by 19 to 28 in copper, TiN and AuAl₂, and in an earlier test by 38 in VN."}, "notes": ["The spectrum is that of independent particles, without local fields or spin–orbit coupling. The free electrons' damping isn't calculated, but taken as 0.1 eV. The transitions between bands are smeared by 0.1 eV, and their lifetimes, which would smooth peaks and dips, are left out.", "A reflectance is a flat surface's at normal incidence, and the colour is that of its mirror reflection in daylight. They and ε are means over polarisations. The film is free-standing and has that mean ε, and the sunlight is AM1.5G. The sphere is far smaller than the wavelength, and a value for a range is a mean over photon energy.", "r²SCAN puts the filled d bands of Au too high, so any transitions from them begin too low, in a true metal by some tenths of an eV.", "The lowest plasmon is taken as the first energy at which ε₁ rises through zero with an ε₂ under 2, or under 5 if that zero is sharp."], "structure": {"cell": {"a": 6.047, "c": 4.663}, "sites": [["Au", "6h", 0.8338, 0.6676, 0.25], ["In", "2c", "1/3", "2/3", 0.25]], "relaxed_in": "r²SCAN", "starting_structure": "a calculated one from the Alexandria database"}, "values": {"unscreened_plasma_energy_of_free_electrons_eV": 8.6, "least_unscreened_plasma_energy_over_polarisations_eV": 8.31, "polarisation_of_plasmon_and_onset": "none, as they are those of the mean ε", "lowest_plasmon_eV": null, "interband_onset_eV": null, "reflectance_percent": {"450 nm": 59, "550 nm": 61, "633 nm": 61, "650 nm": 63}, "permittivity_at_633_nm": {"ε1": -7.4, "ε2": 11}, "interband_ε2": {"0.5 eV": 25, "0.75 eV": 7.3, "1 eV": 3.2, "1.25 eV": 2.2, "1.5 eV": 2.4, "2 eV": 10, "3 eV": 9.3, "5 eV": 4.3}, "plasmonic_quality_−ε1/ε2_at_633_nm": 0.68, "colour_CIELAB": {"L*": 82, "a*": -1, "b*": 1, "C*": 1}, "sunlight_absorbed_by_an_opaque_piece_percent": 22, "daylight_through_a_10_nm_film_percent": 31, "width_of_hyperbolic_range_eV": 0.0, "absorption_of_a_small_sphere_in_water_um2_per_um3": {"400 to 700 nm": 22, "700 to 1350 nm": 2.1}, "mean_interband_ε2_from_800_to_2500_nm": 5.7}, "ground_state": {"method": "r²SCAN", "program": "dft", "energy_above_hull_meV_per_atom": 9, "magnetic_order": "none"}, "notes_on_the_results": {"notes": ["The free electrons' plasma energy is 8.60 eV (8.3 across c and 9.2 along c). The mean ε₁ first rises through zero at 5.22 eV, but with an ε₂ of 4.4 that is too damped to count as a plasmon. With such a loss a zero counts only if its width is under a fifth of its energy, and this one's width is more than that energy. The mean ε has no plasmon up to 22 eV.", "Up to 8 eV, the mean ε₂ of the transitions between bands has a local peak of 12 at 2.3 eV. It is already over 1 at 0.3 eV, the lowest energy that is looked at, so no onset is given.", "At 633 nm, by axis, ε is −5.9 + 11i across c and −10 + 9.9i along c. Depending on the polarisation, it reflects 58% across c and 69% along c, a contrast of 11 points.", "Between 0.5 and 5 eV, a small sphere of it in water absorbs with its most prominent peak at 4.44 eV, where its cross-section for each volume is 89 μm² per μm³ and ε is −1.6 + 4.3i. The sphere's plasmon needs ε₁ near −3.5 and a small ε₂.", "From 6.15 eV to 6.89 eV, ε₁ is negative for one polarisation and positive for another, and that is the widest of several such stretches. But to count as hyperbolic it has to be larger in size than ε₂ in both, and no such range is 0.05 eV wide. Within that stretch it comes nearest at 6.28 eV, where ε is 0.20 + 4.4i across c and −0.63 + 5.5i along c.", "The remaining notes are on the crystal's structure and ground state.", "Another structure of this formula, a measured one (COD 1510500) in space group Pmmn, lies 8 meV per atom below the crystal."]}, "run_times": {"this_property": ["r²SCAN single point with independent-particle optics (8 atoms, 490 k-points, 116 bands, k·p interpolation between the k-points): 62 s on 4 vCPUs (AMD EPYC)."]}}